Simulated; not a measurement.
{"formula": "InRh5S8", "space_group": "F-43m", "property": "magnetic ground state among collinear orders", "method": {"name": "r²SCAN", "program": "dft", "known_error": "On metals with no moment on V to Ni or in an f shell in our tests, it told rightly whether a magnet has a net moment or is an antiferromagnet in 4 of 7, gave moments to 7 of 18 that have no magnetic order, and made weak magnets' moments several times too large. Its competing phases and elements may have used any of our builds. Put on one zero, their energies agreed within 0.13 meV per atom in nine of ten, but about one magnetic run in fifty ended in another state."}, "notes": ["The moments are spins alone, and a site's is that within a sphere whose radius is about 0.4 of its atom's shortest bond.", "A label such as Rh1 counts that element's sites, in the structure's order.", "r²SCAN can give a metal moments that are too large, or that the real one lacks, and can choose the wrong order."], "caution": "Some of these results are doubtful; see the notes after them.", "values": {"magnetic_order": "ferromagnetic", "kind_of_order_is_decided_in_this_method": true, "net_moment_μB_per_formula_unit": 2.0, "magnetisation_T": 0.092, "site_moments_μB": {"Rh1": 0.95, "Rh2": [0.1, 0.07], "S1": [0.06, 0.03], "S2": 0.03}, "spin_polarisation_at_fermi_level_percent": -99, "whole_band_gap_of_the_insulating_spin_eV": 0.76, "list_of_orders_from_another_structure_or_filling": [{"order": "parallel spins", "energy_meV_per_magnetic_atom": 0}, {"order": "spins opposed in 3/5 of the Rh1–Rh1 pairs at 7.08 Å and all at 7.24 Å", "energy_meV_per_magnetic_atom": 4.5}, {"order": "spins opposed in 1/5 of the Rh1–Rh1 pairs at 7.08 Å and half at 7.24 Å", "energy_meV_per_magnetic_atom": 4.6}, {"order": "spins opposed in 4/5 of the Rh1–Rh1 pairs at 7.08 Å and none at 7.24 Å", "energy_meV_per_magnetic_atom": 8.2}]}, "structure": {"cell": {"a": 10.049}, "sites": [["In", "4a", 0, 0, 0], ["Rh", "4c", 0.25, 0.25, 0.25], ["Rh", "16e", 0.6226, 0.6226, 0.6226], ["S", "16e", 0.3865, 0.3865, 0.3865], ["S", "16e", 0.8586, 0.8586, 0.8586]], "relaxed_in": "r²SCAN", "starting_structure": "a calculated one from the Alexandria database"}, "ground_state": {"method": "r²SCAN", "program": "dft", "energy_above_hull_meV_per_atom": 57}, "notes_on_the_results": {"notes": ["By their coarse meshes of k-points, the list's energies can be several meV off.", "The runs in the list of orders had another structure, spin state or filling of the orbitals than the ground state, so their energies don't measure the coupling of its spins.", "The polarisation is averaged over about 0.1 eV, and is negative since it favours the minority spin.", "This is the lowest state found from 15 collinear starts. The list's distances and energies, per magnetic atom, are from rougher runs with fewer k-points, on one structure close to the final one. With the two compared states relaxed and with the full k-points, the best other state lies 4.5 meV per magnetic atom higher. The list leaves out further states, from +9.1 up. The atoms that count as magnetic here are 1/5 of the Rh.", "Parallel spins gain 39 meV per magnetic atom on leaving the crystal's symmetry, under which the electrons share a degenerate level's orbitals equally. That comes from filling some of those orbitals rather than others, together with the distortion, and mostly from the filling if the atoms hardly move.", "A distortion to a lower symmetry strains the crystal by up to 1.9% and shifts atoms by up to 0.08 Å, which is averaged out in the structure that is given.", "It is a half-metal, with its gap in the majority spin.", "The ground state's bands, in r²SCAN, touch or overlap only slightly, and that functional can close a real gap.", "The ground state leaves out spin–orbit coupling, which is strong on Rh, and can change or remove the moments, and with them the order and any gap."]}}